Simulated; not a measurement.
{"material": "amorphous SiO₂/largely crystalline HfO₂ with an oxide layer of Be, at 3.6×10¹⁴ cations/cm²", "family": "thinner and thicker dipole layers between amorphous silica and largely crystalline hafnia", "design": {"dopant": "Be", "codopant": null, "share": 50, "cations": 4}, "added_cations_1e14_per_cm2": {"Be": 3.63}, "method": "Learned potentials made this structure. NEP89 quenched the two films, and PET-MAD relaxed them, and then, with every mass set to 25 u, melted the middle of the stack at 5000 K, held it at 3200 K for 4.5 ps, cooled it to 1400 K in 9 ps and then to 100 K, and relaxed it. r²SCAN at 500 eV (PAW, Γ point, dipole correction) then relaxed it for up to 12 steps, towards 0.12 eV/Å. Atoms tagged 0 stayed where the potentials put them, and those tagged 2 moved as one body. The undoped stacks' and crystalline oxides' values were calculated beforehand in the DFT code, with the same PAW files. A threshold shift is the vacuum step of a blank, which is the same stack with a layer of HfO₂, less this stack's. The blank's layer has as many cations as this one. What HSE06 adds to the blank is taken from a blank with eight. No cell was tested for whether bonds still join the silica to the hafnia.", "check_against_measurements": "At this dose the method failed its check. With La, Al and Y, mean shifts from the blank were 0.165 V off, where predicting no shift gives 0.166, though the three came out in the measured order. From the stack with no layer, which wasn't the check's zero, they were 0.05 V off. The measured values were interpolated or scaled from other doses, and the other elements and quantities are unchecked at this one. No measured shift was compared for Be.", "limits": "There is no silicon channel, gate metal or fixed charge, and the layer was put at the interface by hand. The potentials have no explicit long-range electrostatics. PET-MAD's energies favour large dipoles more than r²SCAN's do, so it probably exaggerates differences between layers. The slab's free faces can set its gap. The melt's height is fixed by an assumed volume for each oxide, which the added thickness mostly repeats.", "note": "This is one small glass. Its step scatters from glass to glass by 0.6 to 1.2 V, depending on the layer, so only the mean of many is a prediction. A state's shares are as the DFT code divides it among the atoms, and another division would give other shares.", "zero_of_the_shifts": "The blank only adds HfO₂ to HfO₂, which should shift nothing, yet its vacuum step lies 0.21 ± 0.05 V from that of the stack with no layer, for an unknown cause. So the zero of these shifts is unsure by about that much, and those from the blank were mostly more negative than the measured ones.", "threshold_shift_of_all_cells_V": {"mean": 0.007, "standard_error": 0.064, "cells": 128, "mean_from_the_stack_with_no_layer": 0.22}, "r2SCAN": {"vacuum_step_hafnia_less_silica_eV": -1.103, "slab_gap_eV": 4.379, "highest_filled_state_shares": {"O": 0.95, "Si": 0.0, "Hf": 0.04, "Be": 0.0}, "lowest_empty_state_shares": {"O": 0.4, "Si": 0.0, "Hf": 0.6, "Be": 0.0}, "threshold_shift_V": -0.252, "largest_force_left_eV_per_angstrom": 0.115, "dopants": {"Be": {"effective_coordination_number": 3.43, "oxygen_bond_angstrom": 1.585, "share_of_its_oxygens_on_Si": 0.43, "share_of_its_oxygens_on_Hf": 0.93}}, "Si_O_Si_bridges": 44, "oxygens_on_one_Si": 8, "O_O_bonds": 0}, "structure_from_the_learned_potentials": {"cell_angstrom": [10.5, 10.5, 27.0], "elements": "O O O O O O Si Si O Si Si O Si Si O O O Si O O O O O Si O Si O O O O O O Si O O Si Si Si O Si O O O O Si O O O Si O O Si Si Si O Si O O O Si O Si O O O Si O O O Si O O O Hf O Hf O O Hf O O O O O Hf Hf O O O O O O Hf O Hf O O O O Hf O O O O O O Hf Hf Hf Hf O O Hf O O O Hf Hf O O O Hf O O O Hf Hf Hf O Hf O O O Hf Hf O O Hf O O O O O Hf O O Be Be O Be Be O", "tags": "01001011010111000000111110000110010111011001010100001110001000111111111121122112221212221211211211112221111212112222212221212222212112111211211111111111", "positions_angstrom": [[6.141, 8.973, 7.32], [10.084, 4.542, 11.604], [9.391, 1.949, 9.08], [10.166, 5.298, 6.274], [0.914, 7.708, 9.836], [6.963, 2.756, 8.433], [8.338, 3.192, 9.168], [1.125, 8.01, 13.948], [1.742, 6.793, 5.502], [4.437, 8.703, 10.507], [8.683, 5.002, 6.88], [8.828, 0.326, 11.127], [8.786, 3.686, 12.054], [0.535, 0.452, 14.258], [5.403, 3.307, 6.475], [3.148, 7.397, 7.679], [1.824, 9.548, 8.003], [3.17, 6.574, 6.274], [3.683, 3.306, 8.453], [4.172, 9.455, 9.07], [5.419, 9.379, 11.625], [6.985, 0.494, 12.99], [9.048, 2.312, 12.846], [3.228, 3.515, 10.006], [4.923, 7.239, 10.091], [0.199, 6.823, 6.025], [8.494, 9.266, 6.596], [4.538, 7.1, 5.546], [6.724, 8.22, 5.025], [3.184, 2.259, 11.103], [1.792, 3.786, 12.686], [7.877, 6.436, 6.659], [0.592, 8.653, 8.59], [1.7, 4.084, 10.057], [10.077, 9.801, 9.074], [9.03, 0.412, 9.544], [1.646, 7.681, 11.249], [5.771, 9.898, 13.149], [7.638, 0.006, 8.835], [6.847, 5.75, 12.472], [4.344, 10.354, 13.846], [3.407, 5.007, 6.526], [8.854, 4.558, 8.454], [1.782, 6.138, 11.681], [5.357, 8.448, 5.963], [7.954, 7.692, 15.768], [4.016, 9.436, 6.306], [3.3, 4.96, 15.253], [8.147, 7.855, 5.814], [7.968, 3.675, 6.195], [6.979, 1.038, 6.487], [7.304, 10.127, 7.308], [2.554, 2.376, 12.632], [5.313, 5.698, 9.962], [7.463, 7.122, 12.947], [4.506, 4.257, 7.442], [0.11, 7.644, 7.426], [5.345, 5.358, 8.355], [5.439, 5.337, 13.17], [3.329, 9.028, 7.754], [9.567, 7.525, 5.046], [6.842, 2.643, 6.823], [7.975, 3.313, 10.717], [0.094, 6.911, 14.452], [3.014, 8.512, 11.241], [8.554, 0.771, 12.649], [4.233, 4.65, 10.592], [2.664, 7.591, 14.389], [6.665, 5.61, 10.844], [1.173, 4.67, 11.481], [0.783, 8.364, 12.416], [2.861, 0.685, 15.754], [10.334, 3.624, 21.973], [3.378, 9.202, 15.646], [9.855, 8.11, 17.822], [10.333, 10.314, 20.448], [5.083, 9.196, 20.16], [6.946, 5.202, 18.333], [5.195, 6.289, 17.748], [5.082, 6.474, 19.961], [5.084, 3.944, 20.151], [6.831, 3.625, 21.97], [1.317, 2.614, 17.554], [8.583, 9.199, 20.155], [5.1, 1.206, 17.821], [6.833, 5.063, 20.441], [10.335, 6.43, 21.913], [10.331, 1.181, 21.925], [6.821, 10.422, 18.333], [1.582, 9.194, 20.156], [1.75, 6.308, 16.58], [3.47, 5.212, 18.309], [1.582, 7.722, 21.545], [3.373, 0.315, 18.427], [2.625, 4.0, 16.921], [8.584, 3.949, 20.159], [5.061, 10.139, 16.46], [7.883, 4.596, 12.992], [0.826, 3.854, 15.525], [6.875, 9.252, 16.457], [5.091, 1.223, 19.964], [8.583, 6.476, 19.958], [3.33, 8.87, 21.975], [8.208, 0.103, 16.175], [4.162, 7.409, 16.403], [1.216, 9.498, 14.64], [4.979, 4.071, 14.561], [1.583, 2.475, 21.549], [8.395, 6.739, 17.743], [5.082, 7.723, 21.548], [6.799, 2.385, 17.952], [8.565, 5.341, 16.216], [10.335, 5.061, 20.442], [3.334, 6.428, 21.917], [1.587, 6.471, 19.959], [10.331, 8.871, 21.972], [3.333, 10.308, 20.447], [10.483, 5.533, 15.85], [6.832, 6.431, 21.916], [6.833, 8.872, 21.973], [8.584, 1.229, 19.964], [1.602, 0.652, 17.53], [1.585, 3.942, 20.155], [6.325, 8.904, 14.337], [3.334, 3.622, 21.972], [3.334, 5.06, 20.442], [8.582, 7.726, 21.543], [5.084, 2.477, 21.546], [3.336, 1.18, 21.916], [8.543, 1.112, 17.805], [1.579, 1.222, 19.966], [6.61, 7.762, 17.931], [2.017, 9.0, 17.155], [6.833, 10.314, 20.449], [7.296, 3.8, 16.644], [10.314, 0.193, 18.331], [5.733, 5.151, 16.167], [8.583, 2.476, 21.55], [0.346, 1.18, 15.68], [9.145, 2.796, 16.868], [6.837, 1.182, 21.924], [1.552, 1.195, 13.17], [3.767, 2.444, 13.752], [1.117, 7.436, 18.126], [9.624, 0.006, 13.592], [4.168, 2.776, 16.88], [0.133, 2.646, 16.299], [7.42, 7.742, 14.305], [10.353, 5.627, 18.094], [3.047, 6.499, 15.533], [3.72, 1.092, 14.546], [6.483, 2.918, 15.09]]}, "structure_after_r2SCAN": {"cell_angstrom": [10.5, 10.5, 27.0], "elements": "O O O O O O Si Si O Si Si O Si Si O O O Si O O O O O Si O Si O O O O O O Si O O Si Si Si O Si O O O O Si O O O Si O O Si Si Si O Si O O O Si O Si O O O Si O O O Si O O O Hf O Hf O O Hf O O O O O Hf Hf O O O O O O Hf O Hf O O O O Hf O O O O O O Hf Hf Hf Hf O O Hf O O O Hf Hf O O O Hf O O O Hf Hf Hf O Hf O O O Hf Hf O O Hf O O O O O Hf O O Be Be O Be Be O", "tags": "01001011010111000000111110000110010111011001010100001110001000111111111121122112221212221211211211112221111212112222212221212222212112111211211111111111", "positions_angstrom": [[6.141, 8.973, 7.32], [10.089, 4.608, 11.455], [9.391, 1.949, 9.08], [10.166, 5.298, 6.274], [0.931, 7.712, 9.829], [6.963, 2.756, 8.433], [8.337, 3.194, 9.163], [1.05, 8.187, 13.913], [1.742, 6.793, 5.502], [4.39, 8.725, 10.518], [8.683, 5.002, 6.88], [8.834, 0.379, 11.124], [8.785, 3.808, 11.985], [0.469, 0.614, 14.226], [5.403, 3.307, 6.475], [3.148, 7.397, 7.679], [1.824, 9.548, 8.003], [3.17, 6.574, 6.274], [3.683, 3.306, 8.453], [4.172, 9.455, 9.07], [5.4, 9.421, 11.593], [6.929, 0.649, 12.888], [9.024, 2.44, 12.801], [3.254, 3.558, 10.002], [4.766, 7.216, 10.14], [0.199, 6.823, 6.025], [8.494, 9.266, 6.596], [4.538, 7.1, 5.546], [6.724, 8.22, 5.025], [3.115, 2.304, 11.076], [1.75, 3.884, 12.636], [7.877, 6.436, 6.659], [0.592, 8.653, 8.59], [1.784, 4.262, 10.018], [10.077, 9.801, 9.074], [9.031, 0.414, 9.543], [1.614, 7.782, 11.265], [5.732, 10.039, 13.08], [7.638, 0.006, 8.835], [6.913, 5.949, 12.418], [4.312, 10.527, 13.759], [3.407, 5.007, 6.526], [8.854, 4.558, 8.454], [1.757, 6.254, 11.744], [5.357, 8.448, 5.963], [7.96, 7.942, 15.715], [4.016, 9.436, 6.306], [3.258, 5.164, 15.153], [8.147, 7.855, 5.814], [7.968, 3.675, 6.195], [6.979, 1.038, 6.487], [7.304, 10.127, 7.308], [2.507, 2.476, 12.602], [5.323, 5.727, 9.964], [7.526, 7.32, 12.901], [4.506, 4.257, 7.442], [0.11, 7.644, 7.426], [5.345, 5.358, 8.355], [5.497, 5.551, 13.113], [3.329, 9.028, 7.754], [9.567, 7.525, 5.046], [6.842, 2.643, 6.823], [7.93, 3.38, 10.692], [0.014, 7.111, 14.442], [2.962, 8.642, 11.258], [8.515, 0.901, 12.612], [4.344, 4.596, 10.618], [2.598, 7.771, 14.32], [6.715, 5.781, 10.788], [1.18, 4.79, 11.432], [0.706, 8.507, 12.372], [2.82, 0.871, 15.675], [10.295, 3.872, 21.899], [3.334, 9.384, 15.566], [9.834, 8.326, 17.775], [10.293, 10.562, 20.373], [5.044, 9.444, 20.086], [6.909, 5.433, 18.257], [5.158, 6.503, 17.667], [5.043, 6.722, 19.887], [5.044, 4.192, 20.077], [6.792, 3.873, 21.896], [1.3, 2.827, 17.467], [8.543, 9.447, 20.08], [5.064, 1.422, 17.742], [6.793, 5.311, 20.367], [10.296, 6.678, 21.838], [10.291, 1.429, 21.85], [6.781, 10.65, 18.255], [1.543, 9.442, 20.082], [1.71, 6.506, 16.514], [3.436, 5.432, 18.231], [1.543, 7.97, 21.47], [3.341, 0.55, 18.352], [2.599, 4.217, 16.833], [8.544, 4.197, 20.084], [5.014, 10.359, 16.371], [7.953, 4.791, 12.915], [0.799, 4.051, 15.446], [6.83, 9.481, 16.388], [5.051, 1.471, 19.889], [8.544, 6.725, 19.884], [3.29, 9.118, 21.9], [8.144, 0.348, 16.096], [4.117, 7.605, 16.322], [1.154, 9.667, 14.614], [4.948, 4.286, 14.472], [1.544, 2.723, 21.475], [8.356, 6.975, 17.673], [5.043, 7.971, 21.473], [6.758, 2.614, 17.862], [8.512, 5.576, 16.152], [10.296, 5.309, 20.367], [3.294, 6.676, 21.842], [1.548, 6.72, 19.884], [10.292, 9.12, 21.897], [3.293, 10.556, 20.372], [10.44, 5.708, 15.815], [6.793, 6.679, 21.841], [6.794, 9.12, 21.899], [8.545, 1.477, 19.889], [1.567, 0.862, 17.454], [1.545, 4.19, 20.08], [6.289, 9.07, 14.278], [3.295, 3.87, 21.897], [3.294, 5.308, 20.367], [8.543, 7.975, 21.469], [5.045, 2.725, 21.471], [3.296, 1.428, 21.842], [8.507, 1.347, 17.724], [1.54, 1.47, 19.892], [6.566, 7.986, 17.851], [2.001, 9.212, 17.105], [6.794, 10.563, 20.374], [7.261, 4.022, 16.557], [10.271, 0.429, 18.257], [5.681, 5.353, 16.09], [8.544, 2.724, 21.476], [0.301, 1.382, 15.624], [9.122, 3.026, 16.789], [6.798, 1.43, 21.849], [1.483, 1.316, 13.119], [3.728, 2.606, 13.705], [1.091, 7.656, 18.052], [9.553, 0.144, 13.592], [4.138, 2.988, 16.783], [0.119, 2.851, 16.237], [7.437, 7.957, 14.254], [10.311, 5.844, 18.023], [2.991, 6.691, 15.462], [3.716, 1.263, 14.498], [6.465, 3.153, 14.984]]}, "run_times": ["melt and quench of 2 cells with the learned potential PET-MAD, 64 runs (152 atoms): 2,042 to 4,110 s each on 4 vCPUs (AMD EPYC, Intel Xeon).", "r²SCAN relaxation, 128 runs (152 atoms): 95 to 919 s each on 16 vCPUs (AMD EPYC, Intel Xeon).", "HSE06 single point, 4 runs (152 atoms): 384 to 696 s each on 16 vCPUs (AMD EPYC, Intel Xeon)."]}